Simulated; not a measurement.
{"material": "amorphous Sn₆₉Zn₁₆Ga₁₅ oxide", "family": "amorphous oxide semiconductors", "design": {"base": "Sn", "second": "Ga", "second_percent": 15, "third": "Zn", "third_percent": 16, "fourth": null, "fourth_percent": 0}, "nominal_atomic_percent": {"Ga": 5.42, "O": 63.83, "Sn": 24.95, "Zn": 5.79}, "method": "One cell of this glass, which learned potentials quenched from the melt and DFT then relaxed. One cell's values scatter about the glass's. Springs kept the hot anions from pairing. So fast a quench leaves more disorder than a real glass has, and the composition may really crystallise or unmix. VASP then calculated the cells in r²SCAN+rVV10 at one k-point, without spin. A cell counts as relaxed if no force is over 0.15 eV/Å. A learned potential proposes how the ions follow a strain or a field, and directions in which it slides are pinned. That can leave one cell's modulus a fifth too high. The moduli are Voigt's averages, an upper bound. Neighbours are counted within 1.32 times the cation's usual distance to its three nearest anions, and their means are over the cations. The mean bond length averages each kind of bond's median. The formation energy is from the elements' crystals and molecules, whose runs had their own cutoff and k-meshes, with no correction. The electrons' responses are plain r²SCAN's. ε∞ is from our DFT code, by perturbation theory on a 3×3×3 mesh, with the cells as VASP had relaxed them. The ions' part of κ is VASP's, with Born charges from a finite field at one k-point. The spectrum is VASP's, of independent electrons on a 3×3×3 mesh, with the empty bands raised by HSE06's shift. Tauc's line is fitted where α is 30,000 to 200,000 per cm, and no gap is given where it ends well below the cells' lowest transitions. The index is at 633 nm, from our DFT code's ε∞, with that spectrum's dispersion.", "check_against_measurements": {"summary": "Against measurements on dense films and bulk glasses of oxides and oxynitrides, this method's mean error, and its root-mean-square error in a change, were: density 1% low and 5% (45 cases); Young's modulus 18% low and 21% (29 cases); index 1% high and 3% (34 cases); dielectric constant κ 3% low and 37% (76 cases); Tauc gap 13% low and 23% (31 cases, and 1 with no value). Over amorphous materials of all sorts, they were 1% high and 2% for 50 bond lengths, and 1% high and 13% for 53 coordination numbers. No formation energy or thermal conductivity was compared. Those cases had ε∞ from VASP's finite field at one k-point, so the index and κ with our DFT code's ε∞ haven't been compared with measurements.", "properties": {"density": {"bar": "met", "least_change_taken_as_resolved": "12%"}, "Young's modulus": {"bar": "missed, with an error in a change of 21% (23% among films), against a bar of 11% and 64% for predicting no change", "least_change_taken_as_resolved": "26%"}, "refractive index": {"bar": "missed, with an error in a change of 4.1% among films, against a bar of 3.5% and 19% for predicting no change", "least_change_taken_as_resolved": "7%"}, "dielectric constant κ": {"bar": "missed, with an error in a change of 37% (45% among films), against a bar of 15% and 90% for predicting no change", "least_change_taken_as_resolved": "57%"}, "mean bond length": {"bar": "missed, with an error in a change of 2.7% among films, against a bar of 2% and 22% for predicting no change", "least_change_taken_as_resolved": "4%"}, "mean coordination number": {"bar": "missed, with an error in a change of 13% (15% among films), against a bar of 10% and 69% for predicting no change", "least_change_taken_as_resolved": "17%"}}}, "atoms_in_the_cell": {"Ga": 6, "O": 65, "Sn": 25, "Zn": 6}, "density_g_per_cm3": 6.344, "youngs_modulus_gpa": 119.021, "mean_coordination": 5.459, "mean_bond_length_angstrom": 2.037, "formation_energy_ev_per_atom": -1.771, "static_dielectric_constant": 14.151, "refractive_index": 2.113, "bulk_modulus_gpa": 110.988, "shear_modulus_gpa": 45.04, "electronic_dielectric_constant": 4.244, "hse06_gap_between_levels_at_gamma_ev": 2.322, "failures": [], "structure_from_the_learned_potential": {"cubic_cell_side_angstrom": 10.798, "positions_angstrom": {"Ga": [[1.389, 6.02, 0.232], [8.914, 5.891, 7.617], [1.566, 0.433, 6.049], [1.428, 5.64, 4.015], [5.119, 5.98, 6.738], [6.922, 1.469, 3.373]], "O": [[3.208, 0.854, 5.211], [8.954, 7.624, 10.66], [1.908, 0.101, 7.901], [9.547, 2.81, 0.846], [8.48, 2.822, 9.008], [10.274, 10.719, 7.253], [6.432, 8.281, 9.875], [8.713, 0.95, 3.052], [6.504, 2.034, 7.493], [2.37, 9.882, 2.754], [10.156, 8.544, 2.75], [7.513, 10.121, 7.729], [7.565, 8.284, 4.604], [4.096, 8.273, 0.838], [8.858, 7.875, 7.719], [2.657, 5.819, 9.594], [6.839, 1.85, 1.465], [1.113, 2.291, 2.288], [7.88, 10.01, 0.52], [4.489, 8.891, 4.608], [10.46, 9.267, 9.487], [2.441, 5.383, 1.562], [9.585, 3.513, 3.871], [5.749, 0.859, 4.672], [8.632, 1.766, 5.75], [10.656, 5.89, 3.046], [5.647, 7.714, 7.035], [2.097, 0.029, 10.43], [4.627, 10.406, 7.181], [7.974, 4.294, 7.001], [0.619, 2.302, 9.42], [4.769, 3.629, 2.223], [3.082, 2.804, 0.086], [3.608, 1.271, 2.157], [0.788, 2.128, 5.796], [1.315, 7.773, 0.61], [1.905, 9.253, 5.93], [4.281, 3.338, 5.71], [9.119, 6.002, 5.715], [10.613, 10.731, 1.012], [2.131, 7.301, 3.719], [3.351, 6.582, 6.615], [5.757, 10.381, 2.505], [1.053, 5.123, 5.715], [5.059, 10.768, 10.427], [4.778, 6.224, 3.31], [5.6, 3.174, 10.093], [7.689, 5.647, 9.093], [0.442, 0.014, 4.435], [1.06, 7.511, 8.06], [10.45, 8.209, 5.27], [3.529, 8.654, 8.686], [2.679, 4.211, 3.868], [7.872, 4.821, 0.838], [5.059, 4.768, 8.101], [6.751, 3.276, 3.956], [6.764, 7.711, 1.76], [9.049, 0.553, 9.56], [3.936, 1.843, 8.274], [6.151, 5.405, 5.364], [5.316, 5.858, 10.654], [2.329, 3.937, 7.775], [10.481, 5.118, 8.369], [8.099, 5.639, 3.297], [10.642, 5.029, 0.365]], "Sn": [[2.773, 3.439, 1.97], [6.796, 3.827, 8.569], [8.279, 9.211, 9.37], [3.691, 3.642, 9.196], [8.7, 1.004, 0.957], [1.049, 8.935, 3.987], [4.926, 4.389, 4.079], [9.466, 4.531, 2.09], [3.835, 8.612, 6.517], [5.911, 9.323, 0.865], [8.027, 4.409, 5.027], [10.099, 3.674, 9.77], [4.153, 7.252, 9.917], [1.589, 5.74, 7.518], [9.158, 7.202, 4.054], [8.362, 1.161, 7.607], [1.76, 0.572, 1.522], [4.856, 1.517, 6.406], [3.649, 10.725, 8.99], [0.38, 0.376, 9.215], [10.128, 1.664, 4.438], [10.69, 8.74, 7.181], [4.17, 10.666, 3.69], [7.202, 6.572, 0.111], [10.408, 8.67, 0.751]], "Zn": [[3.431, 7.056, 2.25], [4.962, 1.606, 0.659], [7.252, 8.628, 6.452], [6.022, 7.603, 3.69], [6.276, 3.83, 1.071], [2.23, 3.408, 5.772]]}}, "structure_relaxed_by_dft": {"cubic_cell_side_angstrom": 10.804, "positions_angstrom": {"Ga": [[1.401, 6.024, 0.226], [8.92, 5.892, 7.621], [1.557, 0.438, 6.057], [1.44, 5.642, 4.006], [5.117, 5.98, 6.74], [6.922, 1.468, 3.371]], "O": [[3.204, 0.865, 5.223], [8.966, 7.627, 10.673], [1.905, 0.103, 7.914], [9.553, 2.81, 0.845], [8.493, 2.83, 8.999], [10.283, 10.729, 7.254], [6.428, 8.275, 9.88], [8.721, 0.94, 3.055], [6.513, 2.032, 7.499], [2.371, 9.892, 2.762], [10.172, 8.539, 2.746], [7.522, 10.13, 7.741], [7.572, 8.29, 4.611], [4.098, 8.28, 0.832], [8.861, 7.877, 7.731], [2.675, 5.821, 9.6], [6.851, 1.854, 1.458], [1.104, 2.3, 2.291], [7.869, 10.022, 0.505], [4.495, 8.903, 4.604], [10.471, 9.277, 9.495], [2.436, 5.386, 1.578], [9.574, 3.509, 3.866], [5.75, 0.861, 4.682], [8.638, 1.752, 5.758], [10.666, 5.885, 3.038], [5.654, 7.719, 7.036], [2.095, 0.034, 10.445], [4.631, 10.414, 7.185], [7.963, 4.3, 6.997], [0.626, 2.31, 9.417], [4.774, 3.626, 2.225], [3.069, 2.814, 0.084], [3.607, 1.28, 2.165], [0.772, 2.139, 5.805], [1.333, 7.784, 0.608], [1.912, 9.26, 5.938], [4.295, 3.342, 5.712], [9.122, 6.01, 5.713], [10.617, 10.738, 1.021], [2.132, 7.313, 3.722], [3.345, 6.59, 6.62], [5.756, 10.403, 2.504], [1.051, 5.129, 5.712], [5.053, 10.767, 10.435], [4.768, 6.231, 3.318], [5.605, 3.168, 10.1], [7.693, 5.646, 9.106], [0.442, 0.019, 4.426], [1.043, 7.5, 8.078], [10.458, 8.213, 5.281], [3.536, 8.655, 8.69], [2.69, 4.201, 3.874], [7.879, 4.822, 0.844], [5.061, 4.769, 8.112], [6.752, 3.282, 3.955], [6.772, 7.719, 1.765], [9.065, 0.562, 9.572], [3.941, 1.842, 8.286], [6.156, 5.418, 5.358], [5.326, 5.853, 10.677], [2.334, 3.933, 7.772], [10.49, 5.108, 8.365], [8.103, 5.651, 3.291], [10.653, 5.035, 0.365]], "Sn": [[2.776, 3.44, 1.971], [6.798, 3.829, 8.575], [8.28, 9.207, 9.378], [3.688, 3.643, 9.2], [8.705, 1.001, 0.958], [1.051, 8.944, 4.0], [4.93, 4.394, 4.078], [9.474, 4.532, 2.089], [3.846, 8.622, 6.517], [5.914, 9.329, 0.869], [8.026, 4.422, 5.023], [10.107, 3.677, 9.778], [4.179, 7.255, 9.917], [1.587, 5.734, 7.517], [9.165, 7.214, 4.057], [8.37, 1.161, 7.619], [1.76, 0.575, 1.532], [4.859, 1.521, 6.417], [3.649, 10.728, 8.995], [0.385, 0.381, 9.23], [10.13, 1.665, 4.442], [10.697, 8.745, 7.197], [4.171, 10.682, 3.697], [7.214, 6.573, 0.119], [10.429, 8.676, 0.746]], "Zn": [[3.428, 7.082, 2.252], [4.971, 1.606, 0.652], [7.265, 8.631, 6.461], [6.025, 7.603, 3.698], [6.269, 3.838, 1.064], [2.232, 3.401, 5.766]]}}, "run_times": ["r²SCAN response to a field in our DFT code, 4 runs (100 to 102 atoms): 27 to 30 s each on one H100."]}